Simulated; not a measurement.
{"formula": "Y2InAlC", "space_group": "P4/mmm", "property": "Bader charges", "method": {"name": "r²SCAN, with Bader's analysis of the density", "program": "our DFT code", "known_error": "In our tests on over 100 crystals, our DFT code's and VASP's mean charges of an element differed by 0.01 e in the median, and by about 0.3 e at most, in perchlorates, where our DFT code's match a calculation with all the electrons."}, "notes": ["A Bader charge is not an oxidation state: in a salt it's usually smaller, and in an alloy it also counts how the atoms share the space.", "Our own script averages the atoms' charges, and gives any maximum of the density on a bond between two like atoms of a non-metal or metalloid to those atoms.", "Electrons between the atoms, as in an electride, count as an atom's unless the density has a maximum there."], "structure": {"cell": {"a": 5.058, "c": 3.968}, "sites": [["Y", "2e", 0, 0.5, 0.5], ["In", "1a", 0, 0, 0], ["Al", "1c", 0.5, 0.5, 0], ["C", "1d", 0.5, 0.5, 0.5]], "relaxed_in": "r²SCAN", "starting_structure": "a calculated one from the Alexandria database"}, "values": {"mean_charges_e": {"Y": 1.61, "In": -1.73, "Al": 1.36, "C": -2.85}, "mean_basin_volumes_Å3": {"Y": 16.2, "In": 35.9, "Al": 12.4, "C": 20.8}}, "ground_state": {"method": "r²SCAN", "program": "our DFT code", "energy_above_hull_meV_per_atom": 60, "magnetic_order": "none"}, "run_times": {"this_property": ["Our DFT code, r²SCAN single point with Bader charges (5 atoms, 882 k-points): 13 s on 4 vCPUs (AMD EPYC)."]}}